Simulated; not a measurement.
{"formula": "C15H16N2", "space_group": "P-1", "property": "refractive index and optical absorption", "method": {"name": "r²SCAN+rVV10 by independent particles, moved to HSE06's gap, without excitons, local fields, phonons or spin–orbit coupling", "program": "dft", "known_error": "In our tests on three crystals of molecules or rare-gas atoms the refractive index was 6 to 9% too high, partly because their relaxed cells are denser than the measured ones."}, "notes": ["Local fields, which are strong in a molecule or a molecular ion, would lower the index most along its bonds, and can halve the birefringence.", "The onsets rest on HSE06's gap, which is too narrow in such crystals, and leave out excitons, which lower a real edge and so take back much of that error, or reverse it. In our two tests, that gap lay 0.3 and 0.4 eV above the measured edge of absorption.", "Coordinates of k are in the reciprocal axes of the conventional cell.", "The remaining notes are on the crystal's structure and ground state.", "In a crystal of molecules, the gap in r²SCAN+rVV10 was typically 35 to 45% narrower than by G₀W₀ in our tests."], "structure": {"cell": {"a": 5.883, "b": 9.888, "c": 10.137, "alpha": 86.43, "beta": 83.13, "gamma": 83.77}, "sites": [["C", "2i", 0.0094, 0.0685, 0.2874], ["C", "2i", 0.0594, 0.2009, 0.9119], ["C", "2i", 0.0859, 0.2487, 0.4712], ["C", "2i", 0.1043, 0.4287, 0.8146], ["C", "2i", 0.1234, 0.808, 0.5141], ["C", "2i", 0.1262, 0.5343, 0.1407], ["C", "2i", 0.1568, 0.8997, 0.6072], ["C", "2i", 0.1739, 0.7627, 0.0479], ["C", "2i", 0.1947, 0.2951, 0.8438], ["C", "2i", 0.2165, 0.1271, 0.2725], ["C", "2i", 0.2477, 0.5285, 0.7355], ["C", "2i", 0.2552, 0.217, 0.3669], ["C", "2i", 0.2639, 0.6279, 0.0738], ["C", "2i", 0.3052, 0.7714, 0.402], ["C", "2i", 0.4605, 0.8283, 0.8906], ["H", "2i", 0.0199, 1.0033, 0.7836], ["H", "2i", 0.1337, 0.0982, 0.9355], ["H", "2i", 0.1189, 0.3172, 0.5447], ["H", "2i", 0.1983, 0.43, 0.1599], ["H", "2i", 0.2451, 0.52, 0.6284], ["H", "2i", 0.2296, 0.7613, 0.3103], ["H", "2i", 0.1814, 0.6331, 0.7574], ["H", "2i", 0.3148, 0.9488, 0.5964], ["H", "2i", 0.4036, 0.6735, 0.4238], ["H", "2i", 0.3749, 0.264, 0.8131], ["H", "2i", 0.3534, 0.0102, 0.1111], ["H", "2i", 0.4181, 0.26, 0.3613], ["H", "2i", 0.4276, 0.5105, 0.7549], ["H", "2i", 0.4275, 0.8479, 0.384], ["H", "2i", 0.4454, 0.5987, 0.045], ["H", "2i", 0.4636, 0.731, 0.8448], ["N", "2i", 0.3117, 0.8628, 0.9901], ["N", "2i", 0.3795, 0.0913, 0.1645]], "relaxed_in": "r²SCAN+rVV10", "starting_structure": "a measured one from the Crystallography Open Database"}, "values": {"refractive_index_at_long_wavelengths": 1.83, "electronic_permittivity": 3.34, "refractive_index_at_589_nm": 1.9, "refractive_index_at_589_nm_by_polarisation": {"at 38° from c": 1.64, "at 17° from b": 1.83, "at 39° from a": 2.18}, "birefringence_at_long_wavelengths": 0.444, "birefringence_at_589_nm": 0.538, "abbe_number": 15, "onset_of_direct_absorption_at_1_per_μm_eV": 3.92, "onset_above_band_gap_eV": 0.2, "onset_of_direct_absorption_at_10_per_μm_eV": 3.94, "direct_absorption_at_589_nm_per_μm": 0, "efficiency_of_an_ideal_solar_cell_0.5_μm_thick_by_direct_absorption_percent": 0.1}, "ground_state": {"method": "r²SCAN+rVV10", "program": "dft", "energy_above_hull_meV_per_atom": 139, "magnetic_order": "none"}, "notes_on_the_results": {"notes": ["Every transition is moved up by 0.73 eV, which makes the least direct gap 3.92 eV, as in HSE06. The band gap in HSE06 is 3.72 eV, and without phonons nothing is absorbed between the two.", "The transition across r²SCAN+rVV10's least direct gap, at a point near k = (−0.46, 0.26, 0.28), is allowed: its Kane energy 2|p|²/m is 1.05 eV, as a mean over polarisations.", "Some polarisation reaches 1 per μm at 3.92 eV, and at 4.44 eV all of them do, a spread of 0.51 eV. The first polarisation lies at 45° from c and the last at 41° from c, 77° apart.", "Up to 11 eV, the mean ε₂, smoothed by 0.1 eV, has peaks of 5.0 at 4.2 eV and 4.4 at 6.0 eV.", "The remaining notes are on the crystal's structure and ground state.", "Its volume ends 9% smaller than in the measured structure from which it began. The calculation leaves out thermal and zero-point expansion."]}, "run_times": {"this_property": ["HSE06 single point with band energies (66 atoms, 16 k-points, bands at 5 k-points): 31 s on 32 vCPUs (AMD EPYC).", "r²SCAN+rVV10 single point with independent-particle optics (66 atoms, 32 k-points, 235 bands, k·p interpolation between the k-points): 41 s on 16 vCPUs (AMD EPYC).", "r²SCAN+rVV10 single point with independent-particle optics (66 atoms, 32 k-points, 1 k-point for the optics, 90 empty bands): 24 s on 16 vCPUs (AMD EPYC).", "Together these used 34 vCPU-minutes."]}}